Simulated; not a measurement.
{"formula": "InGa2Te3", "space_group": "C2/m", "property": "point defect", "of": {"defect": "Te vacancy", "site": ["Te", "4i", 0.4665, 0, 0.6842]}, "method": {"name": "DD-RSH-CAM supercell at one k-point, with the atoms held where r²SCAN+rVV10 left them after a search in PBEsol, and corrected for its size", "program": "VASP 6.6.1, with our DFT code for the band gap and the permittivities, and pydefect 0.10.1 for the correction", "known_error": "Seven anion vacancies' levels were 0.2 eV from measured ones on average."}, "notes": ["Charges from +2 to −2 were calculated, in a supercell of 48 atoms whose images lie 10.9 Å apart. There, at one mean-value k-point, away from Γ, VASP relaxed 17 defect structures with PBEsol, and then, with r²SCAN+rVV10, the best at each charge that the defect held. A relaxation stops, often at its first step in the second functional, once it is predicted to gain under 4 meV more in the first or 8 meV in the second, and that gain is counted. One that runs out of steps may have up to 50 meV left. The size correction (after Kumagai and Oba) uses a static permittivity of 8.2 to 12.7 by axis. Of three sites it is on the one that is lowest at a charge of 0, by 0.27 and 0.40 eV in PBEsol. Its other charges were started only there, and on another site its levels may differ.", "Only the nearest neighbours are listed, so longer bonds may be left out.", "The remaining notes are on the crystal's structure and ground state.", "The gap in r²SCAN+rVV10 is typically 20 to 30% too narrow, by our tests."], "caution": "Some of these results are doubtful; see the notes after them.", "values": {"host_band_gap_eV": 1.81, "stable_charges": [2, 0, -1, -2], "further_charges_may_be_stable": true, "transition_levels": [{"charges": "+2/0", "above_valence_band_eV": 0.2, "below_conduction_band_eV": 1.61}, {"charges": "0/-1", "above_valence_band_eV": 1.3, "below_conduction_band_eV": 0.5}, {"charges": "-1/-2", "above_valence_band_eV": 1.44, "below_conduction_band_eV": 0.36}]}, "structure": {"cell": {"a": 17.896, "b": 4.152, "c": 10.808, "beta": 105.94}, "sites": [["In", "4i", 0.1398, 0, 0.4216], ["Ga", "4i", 0.243, 0, 0.2928], ["Ga", "4i", 0.4387, 0, 0.9159], ["Te", "4i", 0.1509, 0, 0.0534], ["Te", "4i", 0.1604, 0, 0.6903], ["Te", "4i", 0.4665, 0, 0.6842]], "relaxed_in": "r²SCAN+rVV10", "starting_structure": "a calculated one, made by putting other elements into a structure from the Materials Project or the Crystallography Open Database and relaxing it with the learned potential PET-OMat"}, "ground_state": {"method": "r²SCAN+rVV10", "program": "our DFT code", "energy_above_hull_meV_per_atom": 18, "magnetic_order": "none"}, "notes_on_the_results": {"notes": ["VASP then ran DD-RSH-CAM on five of the defect's structures and on the perfect cell, with the atoms held. Those are the states that were stable in r²SCAN or might become so, and the hybrid hasn't tested any other charge. The valence-band top is the perfect cell's highest level, moved by r²SCAN's step from its k-point to the true top, and the gap of 1.8 eV is DD-RSH-CAM's by our DFT code. These values leave out spin–orbit coupling, which narrows the ground state's gap by 0.06 eV. DD-RSH-CAM's share of exact exchange falls from 100% at short range to 11% at long range, which is the inverse of the crystal's electronic permittivity, and is half way between at 0.4 Å.", "As the Fermi level rises through the gap, the defect's charge goes from +2 to 0, then −1, then −2. (+2/0) lies 0.20 eV above the valence-band top and 1.61 eV below the conduction-band bottom. It takes more than one electron at once, but there the charge +1 lies 0.06 eV higher, so near that a negative U isn't shown. (0/−1) lies 1.30 eV above the valence-band top and 0.50 eV below the conduction-band bottom. (−1/−2) lies 1.44 eV above the valence-band top and 0.36 eV below the conduction-band bottom.", "Counting from the valence-band top, the study from r²SCAN+rVV10's energies, in HSE06's gap of 1.6 eV, has (0/−1) at 1.06 eV; (−1/−2) at 1.23 eV. That puts (0/−1) 0.55 eV and (−1/−2) 0.39 eV below HSE06's conduction-band bottom.", "At a charge of 0, its nearest Ga (at first 2.68 Å away) moves about 0.3 Å outwards, and its 2 nearest In (at first 2.84 Å away) move about 0.45 Å inwards. At a charge of −1, with one unpaired electron and 46% of the atoms' spin on one Ga, one In and one Te, its nearest Ga (at first 2.68 Å away) moves about 0.25 Å inwards, and its 2 nearest In (at first 2.84 Å away) move by 0.3 to 0.7 Å inwards. At a charge of −2, one In atom nearby moves 1.0 Å towards the site, and then has 2 Ga at 2.66 to 2.85 Å, 1 In at 2.87 Å and 2 Te at 3.01 to 3.18 Å. At a charge of +2, its nearest Ga (at first 2.68 Å away) moves about 0.65 Å outwards, and its 2 nearest In (at first 2.84 Å away) move about 0.5 Å outwards.", "That near the valence-band top, and at so high a charge, (+2/0) may not lie in the gap at all, given the error of the correction for the cell's size.", "The charge −1 is stable by only 0.07 eV, which is within this method's error, so it may not be stable at all."]}, "run_times": {"this_property": ["Our DFT code, r²SCAN DFPT permittivity and Born charges with their ground state (12 atoms, 60 k-points, further k-points of its own for the field's response): 93 s on 16 vCPUs (AMD EPYC).", "Our DFT code, RPA@r²SCAN dielectric matrix at one q-point with its ground state (12 atoms, 3 k-points, 1,610 empty bands, 150 eV screening cutoff): 1.7 min on 16 vCPUs (Intel Xeon).", "Our DFT code, DD-RSH-CAM single point (12 atoms, 60 k-points): 2.8 min on 32 vCPUs (Intel Xeon).", "Our DFT code, DD-RSH-CAM's screened stand-in single point with band energies (12 atoms, 60 k-points, bands at 6 k-points): 4.7 min on 32 vCPUs (Intel Xeon).", "Our DFT code, r²SCAN single point, 2 runs (12 atoms): 10 s (24 k-points) and 35 s (120 k-points) on 4 vCPUs (Intel Xeon).", "Our DFT code, r²SCAN single point with band energies, 4 runs (12 atoms, 24 k-points): from 15 s (bands at 12 k-points) to 30 s (bands at 41 k-points) on 4 vCPUs (Intel Xeon), summing to 86 s.", "Our DFT code, HSE06 single point with band energies (12 atoms, 60 k-points, bands at 6 k-points): 4.6 min on 32 vCPUs (Intel Xeon).", "Our DFT code, r²SCAN single point with band energies (12 atoms, 60 k-points, bands at 4 k-points): 15 s on 4 vCPUs (Intel Xeon 6975P-C).", "Our DFT code, r²SCAN DFPT Γ-point phonons, permittivity and Born charges with their ground state (12 atoms, 60 k-points, further k-points of its own for the field's response): 2.4 min on 16 vCPUs (AMD EPYC).", "pydefect, finite-size charge corrections, 20 runs: 1 to 2 s each on 4 vCPUs, summing to 39 s.", "Its runs, timed or not, include those on the perfect crystal, and the semilocal search for the defect's structures."]}}